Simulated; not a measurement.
{"material": "amorphous Ho₀.₆Al₀.₄O₁.₅ on 3C-SiC", "family": "amorphous insulators on silicon, germanium and other cubic channels", "design": {"channel": "3C-SiC", "host": "Ho", "guest": "Al", "share": 0.4, "nitrogen": 0}, "what": "band alignment of amorphous Ho₀.₆Al₀.₄O₁.₅ and 3C-SiC(001), as the mean of 10 stacks", "method": "A stack is periodic, with two abrupt interfaces on 3C-SiC(001), and has no native oxide, interlayer, hydrogen or fixed charge. Both of the channel's faces end in Si. The insulator has just enough extra anions to take the electrons of the faces' cut bonds. The insulator was melted and quenched between the faces by the learned potential PET-MAD, with every mass set to 25 u, under restraints that keep the channel whole, its back bonds free of anions, the anions apart and the film unpolarised. Then r²SCAN relaxed it for up to about eight steps at one k-point, with the channel's inner planes held, and lined up the two sides by the potentials at their atoms. The insulator's edges are medians over 6 cells of the glass alone, which PET-MAD quenched and r²SCAN relaxed. They are from PBE0 with 1/ε∞ of exact exchange, in one snapshot of PET-MAD's zero-point and 300 K vibrations. The channel's edges are HSE06's at r²SCAN's lattice, with the valence edge raised as spin–orbit coupling raises r²SCAN's. The code is our DFT code, but for the channel's lattice and spin–orbit shift and the glass's ε∞, which are VASP's. The optical permittivity is from r²SCAN in VASP.", "check_against_measurements": {"summary": "This method failed its check, against internal photoemission from one group on 12 channels and photoemission from seven groups on silicon. Between channels, a change in the insulator's conduction edge over the channel's valence edge was 0.68 eV off (root mean square), where 0.5 was allowed and predicting no change gives 0.70. A change of insulator was 0.69 eV off for electrons, against 0.64, and 0.87 for holes, against 0.92. Without silica, both were about twice as far off as predicting no change. Against internal photoemission, the conduction edges of insulators other than silica lay 0.5 eV too low on silicon, on average, and 0.5 eV too high on germanium. Barriers for holes were 0.7 eV too high on average, and Al₂O₃'s and HfO₂'s on silicon 0.9 to 2.3 eV too high. Nine of the alloy channels weren't compared, SiGe among them. The channel's gap, which the barrier for electrons subtracts, is unchecked, as are the density, the permittivity and the bonds.", "properties": {}}, "known_limit": "Where our DFT code holds a lanthanide's 4f shell in the core, it uses pslibrary's PAW files with an added f projector. That projector was set by agreement with VASP, so a repeat in VASP isn't wholly independent.", "caveats": ["The potential feels no long-range field, and it sets where the ions near the interface end up, and so the interface's dipole. Melting eight pairs again in r²SCAN moved their mean barriers by up to 0.7 eV, and the standard errors leave that out.", "A stack has a gap if r²SCAN gives it over 0.3 eV at its one k-point. The others are averaged in, and the mean is unsound if they are the majority.", "The learned potential treated Ho as Y. DFT has Ho with its 4f shell in the core, so the edges leave out any 4f levels.", "By our own rule, a cell is partly crystallised if its cations' strongest Bragg peak is over half a perfect crystal's. Glassy ones have 0.15 to 0.4 of it, and some lie between.", "The hybrid's gaps of these glasses can miss those of real films by about 2 eV either way. Silica's is 9.9 eV against a measured 8.9 (Afanas'ev and Stesmans, 2000)."], "percent_of_stacks_with_a_gap": 100.0, "channel_gap_ev": 2.221, "values": {"electron_barrier_ev": 2.908, "hole_barrier_ev": 1.012, "insulator_gap_ev": 6.141, "density_g_cm3": 6.578, "optical_permittivity": 3.367}, "standard_errors_of_sampling": {"electron_barrier_ev": 0.126, "hole_barrier_ev": 0.13, "insulator_gap_ev": 0.112, "density_g_cm3": 0.055, "optical_permittivity": 0.031}, "standard_deviation_between_stacks_ev": 0.341, "with_the_glass_edges_from": {"r2scan": {"electron_barrier_ev": 2.268, "hole_barrier_ev": -0.264}, "hse06": {"electron_barrier_ev": 2.569, "hole_barrier_ev": 0.455}, "dielectric_dependent_pbe0_at_rest": {"electron_barrier_ev": 3.067, "hole_barrier_ev": 1.17}}, "partly_crystallised_but_counted_with_the_rest": {"stacks": "0 of 10", "cells_of_the_glass": "0 of 6"}, "definitions": "The barrier for holes is the channel's valence edge less the insulator's, and that for electrons is the insulator's conduction edge less the channel's. By our own rule, the glass's valence edge passes over one filled level for every 20 anions, which in oxides usually puts it 0.2 to 0.7 eV under the highest, and with nitrogen can put it further. Its conduction edge passes over up to as many empty levels that are spread over fewer than ten atoms.", "run_times": ["r²SCAN and HSE06 on the channel's crystal in our DFT code (8 atoms): 9 s on 16 vCPUs (AMD EPYC).", "melt, quench and vibrations of the glass with PET-MAD, 6 runs (105 atoms): 2,509 to 5,559 s each on 4 vCPUs (AMD EPYC).", "r²SCAN relaxation of the glass in our DFT code, 6 runs (105 atoms): 148 to 268 s each on 16 vCPUs (AMD EPYC, Intel Xeon).", "levels of the glass in our DFT code, once with HSE06 and twice with dielectric-dependent PBE0, 6 runs (105 atoms): 164 to 646 s each on 16 vCPUs (AMD EPYC, Intel Xeon).", "melt and quench of the insulator on the channel with PET-MAD, 10 runs (235 atoms): 558 to 3,200 s each on 16 vCPUs (AMD EPYC, Intel Xeon).", "r²SCAN relaxation of the stack in our DFT code, 10 runs (235 atoms): 97 to 312 s each on 16 vCPUs (AMD EPYC, Intel Xeon)."]}